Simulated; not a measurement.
{"formula": "Na3PdCr2Se6", "space_group": "C2/m", "property": "magnetic ground state among collinear orders", "method": {"name": "r²SCAN", "program": "dft", "known_error": "On insulators without a U in our tests, it told rightly whether a magnet has a net moment or is an antiferromagnet in 124 of 135, missed measured ordered moments by 0.4 μB on average, and gave an order to 9 of 22 that really have none. Its competing phases and elements may have used any of our builds. Put on one zero, their energies agreed within 0.13 meV per atom in nine of ten, but about one magnetic run in fifty ended in another state."}, "notes": ["The moments are spins alone, and a site's is that within a sphere whose radius is about 0.4 of its atom's shortest bond.", "A label such as Se1 counts that element's sites, in the structure's order."], "caution": "Some of these results are doubtful; see the notes after them.", "values": {"magnetic_order": "ferrimagnetic", "kind_of_order_is_decided_in_this_method": true, "net_moment_μB_per_formula_unit": 5.0, "magnetisation_T": 0.23, "site_moments_μB": {"Pd": -0.37, "Cr": 2.91, "Se1": -0.08, "Se2": [-0.08, -0.18]}, "list_of_orders": [{"order": "the ground state's order (spins opposed in none of the Cr–Cr pairs at 3.77 Å, all of the Cr–Pd pairs at 3.77 Å and all at 7.13 Å)", "energy_meV_per_magnetic_atom": -16.1}, {"order": "spins opposed in none of the Cr–Cr pairs at 3.77 Å, all of the Cr–Pd pairs at 3.77 Å and none at 7.13 Å", "energy_meV_per_magnetic_atom": -14.3}, {"order": "spins opposed in 2/3 of the Cr–Cr pairs at 3.77 Å, 2/3 of the Cr–Pd pairs at 3.77 Å and half at 7.13 Å", "energy_meV_per_magnetic_atom": -12.0}, {"order": "parallel spins", "energy_meV_per_magnetic_atom": 0}, {"order": "spins opposed in all of the Cr–Cr pairs at 3.77 Å, half of the Cr–Pd pairs at 3.77 Å and half at 7.13 Å", "energy_meV_per_magnetic_atom": 6.6}]}, "structure": {"cell": {"a": 6.524, "b": 11.415, "c": 7.08, "beta": 107.61}, "sites": [["Na", "2a", 0, 0, 0], ["Na", "4g", 0, 0.3371, 0], ["Pd", "2d", 0, 0.5, 0.5], ["Cr", "4h", 0, 0.1676, 0.5], ["Se", "4i", 0.2331, 0, 0.6973], ["Se", "8j", 0.2391, 0.3299, 0.7046]], "relaxed_in": "r²SCAN", "starting_structure": "a calculated one from the Alexandria database"}, "ground_state": {"method": "r²SCAN", "program": "dft", "energy_above_hull_meV_per_atom": 44}, "notes_on_the_results": {"notes": ["By their coarse meshes of k-points, the list's energies can be several meV off.", "Spins are parallel out to 3.77 Å, and opposed in all of the Cr–Pd pairs at 3.79 Å and in none of the Cr–Cr pairs at 3.83 Å.", "This is the lowest state found from 19 collinear starts. The list's distances and energies, per Pd or Cr atom, are from rougher runs with fewer k-points, on the structure to which parallel spins first relaxed. With the two compared states relaxed and with the full k-points, this state lies 23 meV per Pd or Cr atom below parallel spins. The list leaves out further states, from −9.4 up.", "Parallel spins gain 10.6 meV per Pd or Cr atom by a distortion that changes the crystal's symmetry, to which an opposed order led, and the comparison allows for that.", "A distortion to a lower symmetry strains the crystal by up to 1.1% and shifts atoms by up to 0.07 Å, which is averaged out in the structure that is given. Before that averaging, Pd has 6 Se (4 at 2.54 and 2 at 2.73 Å); Cr has 6 Se at 2.54 to 2.60 Å.", "Calculated moments can open a gap as narrow as this crystal's in one that is really a metal, as r²SCAN's do in TaSe₂, though a real gap may also be wider."]}}